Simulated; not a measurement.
{"formula": "TlMg4Mn6O15", "space_group": "R32", "property": "relaxed structure and formation energy", "method": {"name": "r²SCAN+U (U = 1.7 eV on Mn)", "program": "dft", "known_error": "On oxides and halides with a U in our tests, it missed measured formation enthalpies by 0.03 eV per atom and volumes by 1% on average. Its competing phases and elements may have used any of our builds. Put on one zero, their energies agreed within 0.13 meV per atom in nine of ten, but about one magnetic run in fifty ended in another state."}, "notes": ["A learned potential took the relaxation's first steps, and DFT finished it. No distortion of lower symmetry was looked for, except any that an order of spins or orbitals brings, so the crystal may be unstable against one.", "The values with spin–orbit coupling rest on a further run, with no atom moved and the spins started along c. All the others leave it out.", "The hull is built from a list of measured and predicted phases of these elements, in the same method. Most of those were relaxed by a learned potential and then loosely by DFT, which in a few left the potential's cell as it was.", "The energies of the metals with a U, and of O₂, F₂ and Cl₂, each have a shift that is fitted to measured formation enthalpies.", "A label such as Mg1 counts that element's sites, in the structure's order.", "The formation energy is relative to hcp Tl, hcp Mg, Mn's fitted energy and O₂'s fitted energy.", "Our list of phases has no other structure of this formula, so none was compared.", "In our tests on oxides, the gap in r²SCAN with a U missed measured ones by 0.5 eV on average, and was about as often too wide as too narrow.", "r²SCAN+U can choose the wrong magnetic order, or give one to a crystal that really has none."], "caution": "Some of these results are doubtful; see the notes after them.", "values": {"formation_energy_eV_per_atom": -2.269, "energy_above_hull_meV_per_atom": 0, "band_gap_eV": 1.18, "gap_is_direct": false, "least_direct_gap_eV": 1.21, "density_g_per_cm3": 5.06, "volume_Å3_per_atom": 11.0, "magnetic_order": "ferromagnetic", "kind_of_order_is_decided_in_this_method": true, "net_moment_μB_per_formula_unit": 21.0, "formation_energy_with_spin_orbit_eV_per_atom": -2.261, "band_gap_with_spin_orbit_eV": 1.17, "dimensions_of_bonding": 3, "is_polar": false, "nearest_neighbours_Å": {"Mn–O": 1.91, "Mg–O": 2.08, "Tl–O": 3.14}, "neighbours": {"Tl": "12 O (3 at 3.14, 6 at 3.17 and 3 at 3.18 Å) [TlO₁₂ cuboctahedron]", "Mg1 and Mg2": "6 O at 2.08 to 2.10 Å [MgO₆ octahedron, angles 80 to 100°]", "Mn1": "6 O (2 at 1.91, 2 at 1.92 and 2 at 1.93 Å) [MnO₆ octahedron, angles 82 to 95°]", "Mn2": "6 O (4 at 1.92 and 2 at 2.22 Å) [MnO₆ octahedron, uneven bonds, angles 81 to 96°]", "O1, O3 and O4": "2 Mn at 1.91 to 1.92 Å, 2 Mg at 2.08 to 2.10 Å and 1 Tl at 3.14 to 3.18 Å", "O2": "4 Mn (2 at 1.93 and 2 at 2.22 Å, the nearest two 97° apart)"}, "shortest_distances_of_other_pairs_Å": {"Mn–Mn": 2.9, "Mg–Mn": 2.92, "Tl–Mg": 3.58}, "lowest_mixture_of_other_formulas": [{"formula": "Mg2MnO4", "space_group": "P4_122", "share_of_atoms": 0.383, "formation_energy_eV_per_atom": -2.598, "structure_is_by_analogy": true}, {"formula": "MgMn2O4", "space_group": "I4_1/amd", "share_of_atoms": 0.312, "formation_energy_eV_per_atom": -2.335, "structure_is_from": "the Materials Project"}, {"formula": "TlMn4O8", "space_group": "I4/m", "share_of_atoms": 0.263, "formation_energy_eV_per_atom": -1.796, "structure_is_by_analogy": true}, {"formula": "Tl3MnO3", "space_group": "P-1", "share_of_atoms": 0.043, "formation_energy_eV_per_atom": -1.189, "structure_is_by_analogy": true}], "energy_above_that_mixture_meV_per_atom": -24}, "structure": {"cell": {"a": 11.757, "c": 7.166}, "sites": [["Tl", "3a", 0, 0, 0], ["Mg", "3b", 0, 0, 0.5], ["Mg", "9e", 0.5013, 0, 0.5], ["Mn", "9e", 0.2526, 0, 0.5], ["Mn", "9e", 0.751, 0, 0.5], ["O", "9d", 0.2669, 0, 0], ["O", "9d", 0.4826, 0, 0], ["O", "9d", 0.7292, 0, 0], ["O", "18f", 0.0883, 0.1808, 0.6393]], "relaxed_in": "r²SCAN+U (U = 1.7 eV on Mn)", "before_relaxation": {"source": "a guess, made by putting other elements into another crystal's structure, and relaxing or resizing it with learned potentials", "space_group": "R32", "cell": {"a": 11.735, "c": 7.152}, "sites": [["Tl", "3a", 0, 0, 0], ["Mg", "3b", 0, 0, 0.5], ["Mg", "9e", 0.5009, 0, 0.5], ["Mn", "9e", 0.2528, 0, 0.5], ["Mn", "9e", 0.7507, 0, 0.5], ["O", "9d", 0.2669, 0, 0], ["O", "9d", 0.4819, 0, 0], ["O", "9d", 0.7291, 0, 0], ["O", "18f", 0.0888, 0.1812, 0.6383]]}}, "notes_on_the_results": {"notes": ["Through its 12 O, Tl shares faces with 8 Mg, and corners with 24 Mn. Through its 6 O, each Mg shares faces with 2 Tl, edges with 6 Mn, and corners with 6 Mg (Mg–O–Mg 166 to 169°). Through its 6 O, each Mn shares edges with 4 Mg and 4 Mn, and corners with 4 Tl and 2 Mn (Mn–O–Mn 173°).", "The relaxed crystal is itself among the listed phases, one built by analogy with a form of KMg₄Mn₆O₁₅.", "Occupations of the d shells' natural orbitals, out of 1 for each spin, with U = 1.7 eV on Mn: Mn1, majority 1.00, 0.99 × 2, 0.56, 0.51 and minority 0.31, 0.29, 0.12 × 2, 0.11; Mn2, majority 1.00, 0.99 × 2, 0.94, 0.48 and minority 0.27, 0.14, 0.09, 0.08 × 2.", "The electrons with a U may settle in several states, and this is the lowest that a search found in this cell.", "The band gap is indirect, from a point near k = (0, 0, 0.72) to a point near k = (0.26, 0.43, 0.5). Both edges of the gap belong to the majority spin. The least direct gap within one spin lies at a point near k = (0, 0.01, 0.71). Here k is in the reciprocal axes of the conventional cell."]}, "run_times": {"relaxation_and_ground_state": ["The learned potential PET-OMat, first guess at the structure, which DFT may not use (26 atoms): 11 s on 4 vCPUs (AMD EPYC).", "r²SCAN+U single point, 11 runs (26 atoms, spin-polarised): from 22 s (3×3×3 k-mesh, light settings) to 42 s (32 k-points) on 4 vCPUs (Intel Xeon), summing to 6.0 min.", "r²SCAN+U single point, 6 runs (52 atoms, spin-polarised, light settings): from 7 s to 28 s (both of those: 16 k-points) on 16 vCPUs, summing to 2.1 min.", "r²SCAN+U search for the lowest filling of the orbitals, 2 runs (26 atoms, 2×2×2 k-mesh, spin-polarised, light settings): 22 to 36 s each on 4 vCPUs (Intel Xeon).", "r²SCAN+U relaxation, 7 runs (spin-polarised): from 13 s (26 atoms, 32 k-points, 7 steps) to 4.4 min (52 atoms, 80 k-points, 3 steps) on 16 vCPUs, summing to 8.9 min.", "r²SCAN+U single point with band energies, 5 runs (26 atoms, spin-polarised): from 17 s (160 k-points, bands at 24 k-points) to 71 s (160 k-points, bands at 35 k-points) on 16 vCPUs, summing to 3.4 min.", "r²SCAN+U+SOC single point with band energies (26 atoms, 3×3×3 k-mesh, bands at 16 k-points): 17 s on 16 vCPUs (AMD EPYC).", "Together these used 4.4 vCPU-hours."]}}